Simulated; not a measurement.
{"step": "SiHCH3* → CH3* + SiH*", "face": "NiSi(111)", "about": "Part of a network of reactions for the thermal atomic layer deposition of NiSi on itself. The slab was cut from the crystal at rev-vdW-DF2's lattice (a = 5.156, b = 3.364, c = 5.600 Å), and is 8.2 Å thick, with its lowest 57% of atoms held and Ni and Si outermost. In rev-vdW-DF2 it had the lowest surface energy, by only 1 to 3%, of 39 endings of 9 low-index faces that aren't polar, each in its smallest cell, at chemical potentials midway between those of the film's equilibria with its two neighbouring solids. In rev-vdW-DF2's tests of this slab with Cl, CO and an adatom, a finer k-mesh than the energies' moved an energy of adsorption by up to 0.01 eV (0.8%), a wider cell (where the site was the same) by 0.009 eV (0.7%), and more held layers by 0.03 eV (2.3%), where the percentages are of those energies' mean size.", "method": "Plane-wave PAW DFT in our DFT code. rev-vdW-DF2 made the structures and vibrations, from starts that learned potentials proposed, and r²SCAN+rVV10, optB88-vdW and RPBE are single points on those structures. optB88-vdW is close kin to rev-vdW-DF2, so their agreement shows little, and RPBE has no dispersion, so it binds large fragments too weakly. A star marks what is adsorbed. Each fragment is alone in its cell on a clean face, where a film that grows is crowded and rough. Energies are electronic, with no zero-point energy unless they say so. The slab is Ni42Si48, with its lowest 51 atoms held, in a cell of 1.16 nm² by 25 Å, with a dipole correction. Its k-mesh is 2×2 shifted for structures and 3×3 shifted for energies, which are extrapolated from a Gaussian smearing of 0.2 eV. Each energy had a search for lower electronic states. rev-vdW-DF2's also tested for a magnet, and the other methods have spin only where it found one. Wavenumbers are with the slab held still, so by the reduced mass the stretch of a bond to one of its atoms is too low, by up to about half where that atom is much the lighter. Reactants and products are each at their lowest found, and apart, from runs that aren't among those timed here. Atoms count as bonded within 1.22 times the sum of their covalent radii plus 0.1 Å, and hollows of different stacking aren't told apart.", "search": "The learned potential PET-MAD began 18 scans and 40 guesses with the bonds half made, and refined the lowest, which it also tried at 24 other places. Another learned potential climbed from 32 copies of the lowest tops. DFT tried 2 of the lowest paths, and a lower one may exist. Moves between sites and conformers are taken to be faster than the step. One calculator jumped between all these structures, which is the likely cause of any warning on its trajectory's energy.", "known_errors": ["Against 15 barriers of small molecules on Ru, Rh, Ir and NiAl, derived from measurements (three are those of functionals that match molecular beams, one of them RPBE), the mean absolute error was 0.41 eV (46% of the mean size) in rev-vdW-DF2, 0.50 (55%) in r²SCAN+rVV10, 0.35 (39%) in optB88-vdW and 0.16 (18%) in RPBE. On average rev-vdW-DF2 put the 7 from the gas 0.56 eV (77%) too low, the 5 splittings on the surface 0.29 eV (31%) too low and the 3 recombinations 0.28 eV (22%) too high. In rev-vdW-DF2, 29 differences between them of over 0.2 eV (0.87 on average) were 58% off, and 86% had the right sign. So rev-vdW-DF2 missed our pass mark (0.2 eV and 25%, with differences under 50% off and 85% right in sign). RPBE met it. Trends between faces are barely tested. No measured case had a halogen, a precursor or a large ligand, or was on Mo or a silicide.", "A random 162 steps were searched again on PET-MAD alone, about three times as hard and from another seed. In rev-vdW-DF2 its top was over 0.1 eV lower (about 14% of a typical barrier) in 24, and that much higher in 11. Only 10 of the lower ones were converged saddles that lead to the products, and those were at most 0.5 eV lower.", "As a test of the program alone, VASP made r²SCAN+rVV10 single points on the same structures for 1099 steps of smaller fragments without spin. Its barriers differed from our DFT code's by a mean 0.004 eV (0.6% of their mean size), and by at most 0.03."], "outcome": "The top is a saddle that was converged on DFT's forces, with a negative curvature along its mode. DFT relaxations from its two sides gave the structures before and after it. Those could stop at 0.05 eV/Å, so either may be a shelf and no true minimum.", "top_above_the_reactants_eV": {"rev-vdW-DF2": 0.93, "r²SCAN+rVV10": 0.87, "optB88-vdW": 1.07, "RPBE": 1.14, "range": "0.27 eV, 27% of their mean size (0.20 eV without RPBE)"}, "reaction_energy_eV": {"rev-vdW-DF2": -0.91, "r²SCAN+rVV10": -1.14, "optB88-vdW": -0.79, "RPBE": -0.82, "range": "0.35 eV, 38% of their mean size (0.35 eV without RPBE)", "signs": "agree"}, "rates": {"about": "By transition-state theory, at kT/h over the highest in free energy of the top and the two sides, with no tunnelling, diffusion or count of equivalent paths. Where two fragments meet, a constant is per site, and is to be multiplied by both coverages. The adsorbate's atoms vibrate harmonically on a rigid slab, with imaginary modes and those under 50 cm⁻¹ raised to that, which understates the entropy of what is loosely bound.", "°C": [200, 300, 400], "forward": {"rev-vdW-DF2_zero_point_change_to_the_top_eV": -0.04, "rev-vdW-DF2_prefactor_over_the_top_at_300_°C_per_s": "1.3e+12", "log10_rate_constant_per_s": {"rev-vdW-DF2": [2.6, 4.3, 5.4], "r²SCAN+rVV10": [3.2, 4.8, 5.9], "optB88-vdW": [1.1, 3.1, 4.4], "RPBE": [0.3, 2.4, 3.9], "range": [2.9, 2.4, 2.0], "range_without_RPBE": [2.1, 1.7, 1.5]}}, "backward": {"rev-vdW-DF2_zero_point_change_to_the_top_eV": -0.02, "rev-vdW-DF2_prefactor_over_the_top_at_300_°C_per_s": "1.8e+12", "log10_rate_constant_per_s": {"rev-vdW-DF2": [-7.1, -3.7, -1.3], "r²SCAN+rVV10": [-8.9, -5.2, -2.6], "optB88-vdW": [-7.4, -3.9, -1.5], "RPBE": [-8.5, -4.9, -2.3], "range": [1.8, 1.5, 1.3], "range_without_RPBE": [1.8, 1.5, 1.3]}}}, "in_rev-vdW-DF2": {"apart": {"SiHCH3*": "Si to 2 Si", "CH3*": "C to 1 Si", "SiH*": "Si to 2 Ni and 3 Si"}, "along_the_path": {"before": {"eV_against_the_top_on_the_structures_mesh": -0.76, "parting_C1–Si5_Å": 1.9, "bonded": "Si to 1 Ni and 3 Si"}, "top": {"eV_against_the_top_on_the_structures_mesh": 0.0, "parting_C1–Si5_Å": 2.19, "bonded": "C to 1 Si; Si to 1 Ni and 3 Si"}, "after": {"eV_against_the_top_on_the_structures_mesh": -0.67, "parting_C1–Si5_Å": 3.04, "bonded": "C to 1 Si; Si to 1 Ni and 3 Si"}}, "at_the_top": {"bonds_to_the_slab_Å": {"C1–Si(s)": [2.23], "Si5–Si(s)": [2.35, 2.41, 2.57], "Si5–Ni(s)": [2.35]}, "own_bonds_Å": {"C1–H2": 1.11, "C1–H3": 1.1, "C1–H4": 1.1, "C1–Si5": 2.19, "Si5–H6": 1.5}, "bader_charge_e": -0.15, "bader_charges_e": {"C1": -0.66, "H2": 0.05, "H3": 0.04, "H4": 0.04, "Si5": 0.99, "H6": -0.61}, "work_function_eV": {"clean": 4.92, "with_it": 4.56}, "d_band_centre_of_the_bonded_atoms_when_clean_eV": -1.9, "largest_move_of_a_slab_atom_Å": 0.61, "wavenumbers_cm-1": "253i 166 171 201 281 314 344 528 577 692 699 1173 1361 1363 2093 2896 2953 3032", "structure_Å": "C1 0.00 0.00 1.89; H2 0.50 0.96 1.70; H3 -0.89 0.23 2.50; H4 0.74 -0.59 2.46; Si5 -0.72 -1.84 0.96; H6 -1.00 -2.47 2.29; Si(s) -0.39 0.19 -0.29; Si(s) -1.85 -3.50 -0.64; Ni(s) -2.47 -1.12 -0.43; Si(s) 1.20 -2.44 -0.25"}}, "run_times": ["a search for a fragment's poses with the learned potential PET-MAD (96 atoms): 231 s on 16 vCPUs (AMD EPYC).", "a search for a step's saddles with the learned potential PET-MAD (96 atoms): 1,803 s on 16 vCPUs (AMD EPYC).", "rev-vdW-DF2 search for a saddle and its ends in our DFT code, with the learned potential PET-MAD choosing the steps (96 atoms): 467 s on 16 vCPUs (AMD EPYC).", "rev-vdW-DF2 relaxation of a slab in our DFT code (90 atoms): 40 s on 16 vCPUs (AMD EPYC).", "rev-vdW-DF2 single point on a slab in our DFT code, with a search for lower electronic states, 3 runs (90 to 96 atoms): 27 to 327 s each on 16 vCPUs (AMD EPYC).", "r²SCAN+rVV10 single point on a slab in our DFT code, with a search for lower electronic states, 2 runs (90 to 96 atoms): 126 to 195 s each on 16 vCPUs (AMD EPYC).", "optB88-vdW single point on a slab in our DFT code, with a search for lower electronic states, 2 runs (90 to 96 atoms): 44 to 80 s each on 16 vCPUs (AMD EPYC).", "RPBE single point on a slab in our DFT code, with a search for lower electronic states, 2 runs (90 to 96 atoms): 29 to 54 s each on 16 vCPUs (AMD EPYC).", "searches for saddles and their ends with a learned potential, and not DFT (96 atoms): 52 s on one shared H100.", "rev-vdW-DF2 force constants of an adsorbate by finite differences in our DFT code (96 atoms): 500 s on 16 vCPUs (AMD EPYC)."]}